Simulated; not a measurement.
{"formula": "Sc4Ag2InGa", "space_group": "R-3m", "property": "electric field gradients and quadrupole couplings", "method": {"name": "r²SCAN", "program": "dft", "known_error": "In our tests on 74 crystals, 83 quadrupole couplings of various elements lay typically 10% from the measured ones, and within 25% four times in five, though small ones can be far off."}, "notes": ["The gradients are for atoms at rest. Vzz is the tensor's principal value of largest size. A coupling is the size of eQVzz/h, for the isotope's tabulated quadrupole moment Q (Stone, IAEA, INDC(NDS)-0833, 2021). A site's number counts its element's sites in the structure's order.", "Spin–orbit coupling is left out, which can move the gradients at and beside In. In our tests it moved some heavy elements' by next to nothing, and Bi's in Bi₂Se₃ by over half."], "caution": "Some of these results are doubtful; see the notes after them.", "values": {"sites": {"Sc1": {"Vzz_1e21_V_per_m2": 0.04}, "Sc2": {"Vzz_1e21_V_per_m2": -0.14, "asymmetry": 0.0, "isotope": "45Sc", "quadrupole_coupling_size_MHz": 0.769, "highest_NQR_line_MHz": 0.165}, "Ag": {"Vzz_1e21_V_per_m2": 0.03}, "In": {"Vzz_1e21_V_per_m2": 0.04, "asymmetry": 0.0, "isotope": "115In", "quadrupole_coupling_size_MHz": 0.779, "highest_NQR_line_MHz": 0.13}, "Ga": {"Vzz_1e21_V_per_m2": -0.41, "asymmetry": 0.0, "Vzz_axis": "along c (towards a neighbouring Sc)", "isotope": "69Ga", "quadrupole_coupling_size_MHz": 1.71, "highest_NQR_line_MHz": 0.857}}}, "structure": {"cell": {"a": 4.865, "c": 23.79}, "sites": [["Sc", "6c", 0, 0, 0.1292], ["Sc", "6c", 0, 0, 0.3797], ["Ag", "6c", 0, 0, 0.2544], ["In", "3a", 0, 0, 0], ["Ga", "3b", 0, 0, 0.5]], "relaxed_in": "r²SCAN", "starting_structure": "a calculated one from the Alexandria database"}, "ground_state": {"method": "r²SCAN", "program": "dft", "energy_above_hull_meV_per_atom": 7, "magnetic_order": "none"}, "notes_on_the_results": {"notes": ["By Löwdin's projections, Ga's p orbital along the axis of Vzz holds 1.03 electrons, and the two across it 1.03 each on average. These counts move charge from anions to cations, so they compare only between sites with like neighbours, and to about 0.03 electron. In our tests an imbalance of under 0.2 electron followed the gradient poorly.", "At Sc1, Sc2, Ag and In, a coarser mesh of k-points may change the gradient by up to a quarter, or by 0.04 × 10²¹ V/m² where it is small.", "At Sc1 the asymmetry comes out as 0.00, and 45Sc's coupling and highest NQR line as 0.196 and 0.042 MHz. Only Vzz is given as a value, and it shows only that the gradient is near zero, since in a metal so small a one may be mostly the k-mesh's noise.", "At Ag the asymmetry comes out as 0.00. Only Vzz is given as a value, and it shows only that the gradient is near zero, since in a metal so small a one may be mostly the k-mesh's noise."]}, "run_times": {"this_property": ["r²SCAN single point with electric field gradients, 2 runs (8 atoms): 10 s (1,323 k-points) and 18 s (2,916 k-points) on 16 vCPUs (AMD EPYC).", "r²SCAN single point (8 atoms, 500 k-points): 21 s on 4 vCPUs (AMD EPYC).", "Together these used 8.9 vCPU-minutes."]}}